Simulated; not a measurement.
{"formula": "CaLa3Y2Se6", "space_group": "C2/m", "property": "relaxed structure and formation energy", "method": {"name": "r²SCAN+rVV10", "program": "dft"}, "notes": ["A learned potential took the relaxation's first steps, and DFT finished it. No distortion of lower symmetry was looked for, except any that an order of spins or orbitals brings, so the crystal may be unstable against one.", "The hull is built from a list of measured and predicted phases of these elements, in the same method. Most of those were relaxed by a learned potential and then loosely by DFT, which in a few left the potential's cell as it was.", "In our tests the cohesive energies of 22 transition metals missed by 0.4 eV per atom on average, and a compound carries its elements' errors in proportion.", "The states at the Fermi level are averaged over about 0.1 eV.", "A label such as La1 counts that element's sites, in the structure's order.", "The formation energy is relative to fcc Ca, double hcp La, hcp Y (ferromagnetic in r²SCAN+rVV10, unlike the real metal; the moments lower that metal by about 40 meV per Y atom) and trigonal Se.", "Our list of phases has no other structure of this formula, so none was compared."], "structure": {"cell": {"a": 7.215, "b": 12.509, "c": 7.338, "beta": 109.17}, "sites": [["Ca", "2a", 0, 0, 0], ["La", "2d", 0, 0.5, 0.5], ["La", "4h", 0, 0.1649, 0.5], ["Y", "4g", 0, 0.3329, 0], ["Se", "4i", 0.2581, 0, 0.7707], ["Se", "8j", 0.2447, 0.1673, 0.2322]], "relaxed_in": "r²SCAN+rVV10", "before_relaxation": {"source": "a calculated one from the Alexandria database", "space_group": "C2/m", "cell": {"a": 7.262, "b": 12.591, "c": 7.367, "beta": 109.13}, "sites": [["Ca", "2a", 0, 0, 0], ["La", "2d", 0, 0.5, 0.5], ["La", "4h", 0, 0.1653, 0.5], ["Y", "4g", 0, 0.333, 0], ["Se", "4i", 0.2573, 0, 0.7687], ["Se", "8j", 0.2452, 0.1673, 0.234]]}}, "values": {"formation_energy_eV_per_atom": -2.194, "energy_above_hull_meV_per_atom": 17, "cohesive_energy_eV_per_atom": 5.51, "band_gap_eV": 0.0, "states_at_fermi_level_per_eV_per_atom": 0.46, "unenhanced_sommerfeld_coefficient_mJ_per_K2_per_mol_of_atoms": 1.08, "density_g_per_cm3": 5.88, "volume_Å3_per_atom": 26.07, "magnetic_order": "none", "dimensions_of_bonding": 3, "is_polar": false, "nearest_neighbours_Å": {"Y–Se": 2.88, "Ca–Se": 2.89, "La–Se": 3.04}, "neighbours": {"Ca": "6 Se (2 at 2.89 and 4 at 2.90 Å) [CaSe₆ octahedron]", "La1": "6 Se at 3.04 Å [LaSe₆ octahedron, angles 86 to 94°]", "La2": "6 Se (4 at 3.04 and 2 at 3.05 Å) [LaSe₆ octahedron, angles 86 to 95°]", "Y": "6 Se (2 at 2.88 and 4 at 2.89 Å) [YSe₆ octahedron]", "Se1": "2 Y at 2.88 Å, 1 Ca at 2.89 Å and 3 La at 3.04 Å", "Se2": "2 Y at 2.89 Å, 1 Ca at 2.90 Å and 3 La (2 at 3.04 and 1 at 3.05 Å)"}, "lowest_mixture_of_other_formulas": [{"formula": "LaYSe2", "space_group": "R-3m", "share_of_atoms": 0.667, "formation_energy_eV_per_atom": -2.164, "structure_is_by_analogy": true}, {"formula": "CaSe", "space_group": "Fm-3m", "share_of_atoms": 0.167, "formation_energy_eV_per_atom": -2.337, "structure_is_from": "the Materials Project"}, {"formula": "LaSe", "space_group": "Fm-3m", "share_of_atoms": 0.167, "formation_energy_eV_per_atom": -2.274, "structure_is_from": "the Materials Project"}], "energy_above_that_mixture_meV_per_atom": 17}, "notes_on_the_results": {"notes": ["Through its 6 Se, Ca shares edges with 6 La and 6 Y, and corners with 6 La. Through its 6 Se, each La shares edges with 2 Ca, 6 La and 4 Y, and corners with 2 Ca and 4 Y. Through its 6 Se, Y shares edges with 3 Ca, 6 La and 3 Y, and corners with 6 La.", "No lower state came from starting with parallel or opposed spins."], "on_the_method": {"known_error": "On compounds with a large volume per atom in our tests, it missed measured formation enthalpies by 0.06 eV per atom and volumes by 1.7% on average. Its competing phases and elements may have used any of our builds. Put on one zero, their energies agreed within 0.13 meV per atom in nine of ten, but about one magnetic run in fifty ended in another state."}}, "run_times": {"relaxation_and_ground_state": ["The learned potential PET-MAD, first guess at the structure, which DFT may not use (12 atoms): 13 s on 4 vCPUs (AMD EPYC).", "r²SCAN+rVV10 single point (12 atoms, 36 k-points, spin-polarised): 26 s on 4 vCPUs (AMD EPYC).", "r²SCAN+rVV10 single point, 12 runs: from 7 s (12 atoms, 108 k-points, light settings) to 27 s (24 atoms, 60 k-points, spin-polarised, light settings) on 16 vCPUs (AMD EPYC), summing to 3.0 min.", "r²SCAN+rVV10 relaxation (12 atoms, 5×5×5 k-mesh, 5 steps): 22 s on 16 vCPUs (AMD EPYC).", "r²SCAN+rVV10 single point with band energies (12 atoms, 160 k-points, bands at 241 k-points): 27 s on 16 vCPUs (AMD EPYC).", "Together these used 64 vCPU-minutes."]}}